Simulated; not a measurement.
{"material": "amorphous SiO₂/largely crystalline HfO₂ with an oxide layer of 50% In and 50% Nd", "family": "dipole layers between amorphous silica and largely crystalline hafnia", "design": {"dopant": "Nd", "codopant": "In", "share": 50}, "added_cations_1e14_per_cm2": {"In": 3.63, "Nd": 3.63}, "method": "Learned potentials made this structure. NEP89 quenched the two films, and PET-MAD relaxed them, and then, with every mass set to 25 u, melted the middle of the stack at 5000 K, held it at 3200 K for 4.5 ps, cooled it to 1400 K in 9 ps and then to 100 K, and relaxed it. r²SCAN in our DFT code at 500 eV (PAW, Γ point, dipole correction) then relaxed it for up to 12 steps, towards 0.12 eV/Å. Atoms tagged 0 stayed where the potentials put them, and those tagged 2 moved as one body. The undoped stacks' and crystalline oxides' values were calculated beforehand in our DFT code, with the same PAW files. A threshold shift is the vacuum step of a blank, which is the same stack with a layer of HfO₂, less this stack's. The learned potential is poor for open 4f shells, so it melted La in place of Nd, and only the DFT relaxation tells the two apart. There Nd is trivalent, with its 4f electrons held in the core, so their levels are left out of the gap.", "check_against_measurements": "This method missed its check: for six elements, differences between mean shifts were 0.32 V off, where 0.25 was allowed and predicting no change gives 0.44. That supports a large change's direction, and not its size. The other quantities are unchecked. No measured shift was compared for In. No measured shift was compared for Nd.", "limits": "There is no silicon channel, gate metal or fixed charge, and the layer was put at the interface by hand. The potentials have no explicit long-range electrostatics. PET-MAD's energies favour large dipoles more than r²SCAN's do, so it probably exaggerates differences between layers. The slab's free faces can set its gap. The melt's height is fixed by an assumed volume for each oxide, which the added thickness mostly repeats.", "note": "This is one small glass. Its step scatters from glass to glass by 0.6 to 1.2 V, depending on the layer, so only the mean of many is a prediction. A state's shares are as our DFT code divides it among the atoms, and another division would give other shares.", "caution": "Some of these results are doubtful; see the notes after them.", "zero_of_the_shifts": "The blank only adds HfO₂ to HfO₂, which should shift nothing, yet its vacuum step lies 0.26 ± 0.05 V from that of the stack with no layer, for an unknown cause. So the zero of these shifts is unsure by about that much, and those from the blank were mostly more negative than the measured ones.", "threshold_shift_of_all_cells_V": {"mean": -0.443, "standard_error": 0.072, "cells": 127, "mean_from_the_stack_with_no_layer": -0.181}, "r2SCAN": {"vacuum_step_hafnia_less_silica_eV": -1.5, "slab_gap_eV": 3.807, "highest_filled_state_shares": {"O": 0.95, "Si": 0.02, "Hf": 0.02, "Nd": 0.0, "In": 0.01}, "lowest_empty_state_shares": {"O": 0.41, "Si": 0.0, "Hf": 0.57, "Nd": 0.01, "In": 0.01}, "threshold_shift_V": -0.127, "largest_force_left_eV_per_angstrom": 0.089, "dopants": {"In": {"effective_coordination_number": 4.75, "oxygen_bond_angstrom": 2.143, "share_of_its_oxygens_on_Si": 0.4, "share_of_its_oxygens_on_Hf": 0.75}, "Nd": {"effective_coordination_number": 5.23, "oxygen_bond_angstrom": 2.372, "share_of_its_oxygens_on_Si": 0.3, "share_of_its_oxygens_on_Hf": 0.87}}, "Si_O_Si_bridges": 38, "oxygens_on_one_Si": 21, "O_O_bonds": 0}, "structure_from_the_learned_potentials": {"cell_angstrom": [10.5, 10.5, 29.0], "elements": "O O O Si O Si Si Si O O O O O O Si O Si Si O O O O O O Si O Si O O Si Si Si O Si O O O Si Si O O O O O O O O Si O O O Si O Si O O O O O O Si O Si O Si O Si O Si O Si O O O O O O O Hf O O O O O O Hf Hf Hf O Hf O Hf O O Hf O O O O O O O O O O Hf O O Hf O O O O Hf O Hf Hf O O O O Hf O Hf O O Hf O O O Hf Hf O O Hf Hf Hf Hf O Hf Hf O O Hf O Nd O Nd Nd In Nd O O O In In O O O O O O In O", "tags": "10100011111111100111100011000101010111110011101110101110000000100111000011211211212212221111122212121121122211221111222221211221111121222221222111111111111111111111", "positions_angstrom": [[7.358, 9.06, 11.907], [4.009, 0.845, 5.636], [3.717, 2.122, 13.648], [4.506, 9.771, 5.751], [3.148, 3.468, 6.104], [2.521, 4.906, 6.7], [3.557, 4.904, 9.619], [8.836, 3.014, 9.104], [5.096, 10.339, 12.064], [0.882, 7.773, 9.978], [10.097, 2.444, 17.265], [9.196, 7.263, 12.312], [2.703, 5.961, 10.474], [0.671, 0.814, 15.325], [6.623, 2.447, 10.943], [4.399, 2.02, 7.996], [7.486, 9.611, 5.943], [3.832, 1.994, 9.572], [10.144, 9.765, 12.75], [2.872, 0.822, 10.055], [7.335, 0.976, 11.19], [7.993, 0.663, 5.801], [10.472, 0.589, 6.186], [8.596, 8.468, 5.528], [6.358, 10.163, 11.151], [7.333, 6.704, 10.537], [9.773, 7.464, 6.084], [3.448, 8.718, 5.04], [9.188, 4.302, 8.214], [3.527, 3.47, 14.523], [3.411, 1.947, 6.699], [7.106, 9.68, 17.665], [0.634, 7.739, 5.195], [10.38, 3.84, 11.669], [2.069, 1.305, 7.357], [2.217, 10.344, 13.314], [1.546, 7.168, 12.487], [8.286, 7.844, 11.168], [1.307, 6.548, 11.008], [7.372, 3.196, 9.732], [2.666, 6.396, 5.992], [0.243, 10.16, 8.581], [8.992, 8.664, 9.934], [1.003, 2.921, 12.306], [0.264, 5.289, 11.036], [9.349, 5.873, 6.011], [5.936, 9.826, 9.661], [1.738, 10.163, 14.862], [8.549, 1.73, 13.812], [8.902, 1.745, 8.08], [5.141, 2.123, 10.513], [9.834, 4.478, 6.725], [5.128, 5.176, 9.952], [7.955, 3.181, 13.455], [9.843, 2.875, 10.39], [1.863, 9.152, 6.88], [10.144, 7.732, 7.661], [6.03, 9.548, 5.17], [9.42, 3.087, 5.92], [0.948, 4.583, 6.874], [9.185, 1.55, 6.479], [3.348, 5.159, 8.057], [5.735, 6.673, 10.188], [7.209, 9.273, 7.505], [2.166, 7.961, 5.766], [6.756, 3.227, 12.355], [10.332, 8.577, 9.026], [9.216, 4.063, 12.828], [1.078, 0.036, 7.242], [4.611, 9.432, 7.349], [5.838, 8.989, 8.303], [5.655, 7.423, 8.692], [5.578, 1.188, 20.23], [7.929, 4.648, 19.55], [1.696, 4.332, 23.908], [7.54, 0.585, 16.945], [3.253, 8.701, 18.738], [4.135, 0.823, 23.958], [1.997, 1.757, 16.859], [1.055, 0.097, 17.881], [1.732, 2.585, 21.951], [10.244, 6.418, 17.702], [1.695, 0.832, 23.904], [6.948, 7.826, 23.908], [3.867, 1.814, 17.614], [5.573, 4.326, 22.434], [0.325, 4.329, 22.432], [8.241, 6.075, 23.532], [0.12, 4.221, 20.276], [6.216, 4.872, 16.275], [8.996, 9.252, 18.015], [6.388, 6.072, 19.706], [9.922, 6.596, 14.985], [4.138, 4.325, 23.958], [5.573, 0.824, 22.435], [9.386, 0.828, 23.96], [0.164, 8.176, 20.215], [1.734, 9.577, 21.95], [1.712, 2.774, 18.598], [9.389, 4.327, 23.958], [5.389, 6.25, 15.161], [3.144, 0.364, 20.091], [9.704, 2.58, 22.142], [8.031, 5.677, 16.617], [5.381, 10.092, 17.61], [8.239, 9.575, 23.534], [9.709, 9.58, 22.144], [4.456, 2.575, 22.145], [8.75, 9.194, 20.095], [5.465, 4.286, 20.32], [6.983, 6.077, 21.949], [9.707, 6.077, 22.139], [5.423, 7.824, 20.315], [0.086, 7.969, 13.628], [8.135, 7.345, 19.876], [6.988, 2.806, 19.679], [8.238, 2.577, 23.535], [4.458, 9.574, 22.142], [6.984, 9.571, 21.951], [6.948, 4.329, 23.905], [1.697, 7.826, 23.902], [5.576, 1.565, 16.59], [1.734, 6.074, 21.946], [1.637, 9.659, 19.546], [5.542, 5.93, 17.918], [4.458, 6.075, 22.142], [0.322, 0.83, 22.435], [4.875, 3.378, 15.571], [6.97, 9.684, 19.306], [3.071, 0.141, 15.723], [4.8, 9.715, 19.632], [10.361, 2.431, 19.353], [9.389, 7.825, 23.954], [8.518, 1.637, 19.523], [0.325, 7.826, 22.43], [5.576, 7.824, 22.435], [2.989, 6.074, 23.53], [2.988, 2.576, 23.533], [4.138, 7.824, 23.958], [8.946, 7.46, 16.574], [2.989, 9.573, 23.532], [6.981, 2.575, 21.952], [6.945, 0.826, 23.905], [4.264, 0.17, 13.769], [6.432, 3.042, 17.72], [3.533, 2.663, 19.867], [0.294, 0.667, 20.335], [1.118, 0.836, 11.486], [9.883, 4.407, 15.733], [4.294, 6.683, 13.306], [4.484, 8.053, 16.47], [6.961, 8.258, 16.876], [4.246, 8.566, 14.268], [3.442, 4.856, 13.711], [9.748, 5.976, 19.631], [9.643, 0.366, 16.686], [3.053, 3.404, 9.886], [5.877, 0.572, 14.868], [1.315, 8.65, 15.15], [2.195, 3.296, 15.534], [4.991, 7.308, 11.469], [7.62, 3.896, 14.867], [8.304, 10.262, 13.606], [9.051, 9.173, 15.227]]}, "structure_after_r2SCAN": {"cell_angstrom": [10.5, 10.5, 29.0], "elements": "O O O Si O Si Si Si O O O O O O Si O Si Si O O O O O O Si O Si O O Si Si Si O Si O O O Si Si O O O O O O O O Si O O O Si O Si O O O O O O Si O Si O Si O Si O Si O Si O O O O O O O Hf O O O O O O Hf Hf Hf O Hf O Hf O O Hf O O O O O O O O O O Hf O O Hf O O O O Hf O Hf Hf O O O O Hf O Hf O O Hf O O O Hf Hf O O Hf Hf Hf Hf O Hf Hf O O Hf O Nd O Nd Nd In Nd O O O In In O O O O O O In O", "tags": "10100011111111100111100011000101010111110011101110101110000000100111000011211211212212221111122212121121122211221111222221211221111121222221222111111111111111111111", "positions_angstrom": [[7.308, 9.035, 11.831], [4.009, 0.845, 5.636], [3.707, 2.262, 13.44], [4.506, 9.771, 5.751], [3.148, 3.468, 6.104], [2.521, 4.906, 6.7], [3.586, 4.945, 9.622], [8.893, 3.005, 9.108], [4.918, 10.241, 11.896], [0.922, 7.884, 9.935], [10.234, 2.944, 16.972], [9.346, 7.447, 12.176], [2.766, 6.067, 10.422], [0.833, 1.228, 15.047], [6.624, 2.472, 11.022], [4.399, 2.02, 7.996], [7.486, 9.611, 5.943], [3.855, 2.037, 9.571], [10.082, 10.108, 12.391], [2.888, 0.873, 10.037], [7.216, 0.949, 11.391], [7.993, 0.663, 5.801], [10.472, 0.589, 6.186], [8.596, 8.468, 5.528], [6.263, 10.094, 11.122], [7.361, 6.671, 10.55], [9.773, 7.464, 6.084], [3.448, 8.718, 5.04], [9.188, 4.302, 8.214], [3.645, 3.714, 14.171], [3.411, 1.947, 6.699], [7.241, 10.136, 17.326], [0.634, 7.739, 5.195], [10.454, 4.017, 11.573], [2.069, 1.305, 7.357], [2.178, 10.399, 13.196], [1.671, 7.36, 12.41], [8.289, 7.879, 11.097], [1.384, 6.686, 10.947], [7.466, 3.118, 9.822], [2.666, 6.396, 5.992], [0.243, 10.16, 8.581], [8.93, 8.67, 9.823], [1.073, 3.185, 12.306], [0.328, 5.446, 10.919], [9.349, 5.873, 6.011], [5.981, 9.929, 9.584], [1.784, 10.421, 14.785], [8.708, 2.031, 13.896], [8.902, 1.745, 8.08], [5.164, 2.171, 10.523], [9.834, 4.478, 6.725], [5.162, 5.184, 9.958], [8.074, 3.43, 13.404], [9.984, 2.938, 10.338], [1.863, 9.152, 6.88], [10.144, 7.732, 7.661], [6.03, 9.548, 5.17], [9.42, 3.087, 5.92], [0.948, 4.583, 6.874], [9.185, 1.55, 6.479], [3.348, 5.159, 8.057], [5.767, 6.684, 10.174], [7.209, 9.273, 7.505], [2.166, 7.961, 5.766], [6.798, 3.294, 12.398], [10.316, 8.611, 9.003], [9.219, 4.295, 12.615], [1.078, 0.036, 7.242], [4.611, 9.432, 7.349], [5.838, 8.989, 8.303], [5.655, 7.423, 8.692], [5.745, 1.668, 19.856], [8.1, 5.098, 19.181], [1.878, 4.816, 23.524], [7.626, 1.064, 16.609], [3.419, 9.126, 18.42], [4.317, 1.306, 23.574], [2.156, 2.171, 16.564], [1.154, 0.544, 17.56], [1.913, 3.069, 21.568], [10.374, 6.752, 17.299], [1.877, 1.316, 23.521], [7.13, 8.31, 23.525], [4.045, 2.232, 17.267], [5.755, 4.81, 22.051], [0.506, 4.812, 22.049], [8.423, 6.559, 23.149], [0.287, 4.707, 19.908], [6.308, 5.243, 16.006], [9.108, 9.778, 17.627], [6.588, 6.546, 19.348], [9.958, 7.032, 14.679], [4.32, 4.808, 23.575], [5.754, 1.308, 22.052], [9.568, 1.311, 23.577], [0.329, 8.649, 19.825], [1.915, 10.06, 21.567], [1.889, 3.154, 18.321], [9.57, 4.81, 23.574], [5.318, 6.524, 14.947], [3.31, 0.836, 19.72], [9.886, 3.063, 21.759], [8.055, 6.208, 16.339], [5.513, 10.496, 17.267], [8.421, 10.058, 23.15], [9.891, 10.064, 21.761], [4.638, 3.058, 21.761], [8.93, 9.741, 19.71], [5.633, 4.746, 19.947], [7.165, 6.561, 21.565], [9.889, 6.561, 21.755], [5.605, 8.287, 19.941], [0.175, 8.409, 13.364], [8.324, 7.852, 19.477], [7.159, 3.261, 19.313], [8.42, 3.06, 23.152], [4.64, 10.057, 21.759], [7.166, 10.055, 21.568], [7.129, 4.812, 23.521], [1.879, 8.309, 23.518], [5.715, 1.961, 16.194], [1.916, 6.557, 21.562], [1.806, 10.12, 19.176], [5.615, 6.377, 17.627], [4.64, 6.558, 21.758], [0.504, 1.314, 22.051], [5.058, 3.67, 15.141], [7.121, 10.166, 18.966], [3.152, 0.407, 15.559], [4.96, 10.178, 19.283], [10.531, 2.895, 19.027], [9.571, 8.309, 23.571], [8.676, 2.075, 19.178], [0.507, 8.31, 22.046], [5.758, 8.308, 22.052], [3.171, 6.558, 23.147], [3.17, 3.06, 23.15], [4.32, 8.308, 23.575], [9.072, 7.954, 16.24], [3.171, 10.057, 23.149], [7.163, 3.059, 21.568], [7.127, 1.309, 23.521], [4.267, 0.309, 13.608], [6.511, 3.469, 17.388], [3.768, 3.079, 19.492], [0.422, 1.097, 19.977], [1.188, 1.12, 11.474], [9.927, 4.96, 15.618], [4.157, 6.967, 13.146], [4.682, 8.335, 16.357], [7.079, 8.698, 16.57], [4.172, 8.79, 14.206], [3.598, 5.005, 13.235], [9.923, 6.466, 19.272], [9.692, 0.93, 16.251], [3.078, 3.446, 9.904], [5.986, 0.809, 14.502], [1.18, 8.993, 15.139], [2.394, 3.697, 15.275], [5.017, 7.452, 11.358], [7.763, 4.267, 14.749], [8.232, 10.637, 13.302], [9.088, 9.599, 14.882]]}, "notes_on_the_results": {"known_limit": "Where our DFT code holds a lanthanide's 4f shell in the core, it uses pslibrary's PAW files with an added f projector. That projector was set by agreement with VASP, so a repeat in VASP isn't wholly independent. "}, "run_times": ["melt and quench of 2 cells with the learned potential PET-MAD, 64 runs (164 atoms): 2,757 to 4,960 s each on 4 vCPUs (AMD EPYC, Intel Xeon).", "r²SCAN relaxation in our DFT code, 127 runs (164 atoms): 118 to 1,465 s each on 16 vCPUs (AMD EPYC, Intel Xeon).", "HSE06 single point in our DFT code, 4 runs (164 atoms): 840 to 1,235 s each on 16 vCPUs (Intel Xeon)."]}